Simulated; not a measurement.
{"formula": "NdIr2", "space_group": "Fd-3m", "property": "relaxed structure and ground state", "method": {"name": "optB88-vdW", "program": "VASP 6.6.1", "in_general": "The crystal is relaxed with density functional theory in VASP, a plane-wave PAW code, using optB88-vdW, a nonlocal van der Waals functional, with spin. DFT starts from a learned potential's guess (PET-MAD or PET-OMat) where that lies near the starting structure, and from the starting structure too where the guess goes far. A few collinear magnetic orders are tried wherever a moment survives, and the relaxation keeps the starting symmetry unless such an order lowers it. All this is at 0 K, for perfectly ordered crystals, without zero-point energy, spin–orbit coupling or a Hubbard U. VASP gives the energies, forces and stresses, and our own optimiser moves the atoms and the cell, with the stress corrected for the finite cutoff.", "caveats": ["Holding 4f in the core can leave false steps in formation energy against La and Lu, which keep it in the valence. We haven't measured them in optB88-vdW. A frozen 4f shell overstates the lanthanides' contraction. In our r²SCAN tests against measured cells, insulators' volumes were typically 2% too large with Pr or Nd and 1 to 2% too small with Dy to Tm, against 0.5% too large with Y, La or Lu.", "Our PAW files hold the 4f electrons of Nd in the core, as those of a trivalent ion, so its 4f moments and levels are left out unless a method treats that shell by name."]}, "notes": ["Nd is calculated as trivalent, with its 4f electrons held in the core, so their moment and levels are left out.", "Holding 4f in the core can leave false steps in formation energy against La and Lu, which keep it in the valence. We haven't measured them in optB88-vdW. A frozen 4f shell overstates the lanthanides' contraction. In our r²SCAN tests against measured cells, insulators' volumes were typically 2% too large with Pr or Nd and 1 to 2% too small with Dy to Tm, against 0.5% too large with Y, La or Lu."], "structure": {"origin_choice": 2, "cell": {"a": 7.694}, "sites": [["Nd", "8a", 0.125, 0.125, 0.125], ["Ir", "16d", 0.5, 0.5, 0.5]], "relaxed_in": "optB88-vdW", "starting_structure": "a measured one from the Crystallography Open Database", "before_relaxation": {"space_group": "Fd-3m", "origin_choice": 2, "cell": {"a": 7.605}, "sites": [["Nd", "8a", 0.125, 0.125, 0.125], ["Ir", "16d", 0.5, 0.5, 0.5]]}}, "values": {"volume_Å3_per_atom": 18.97, "density_g_per_cm3": 15.42, "formation_energy_eV_per_atom": -0.771, "band_gap_eV": 0.0, "magnetic_order_without_4f_moments": "none"}, "measured": ["Measured at an unlisted temperature: a = 7.605 Å (Lawrence et al., Physical Review B 29, 568, 1984; COD 1538594). The relaxed volume is 3.5% larger."], "notes_on_the_results": {"notes": ["Relaxed NdIr₂: space group Fd-3m, 6 atoms in the primitive cell, 18.97 Å³ per atom, 15.42 g/cm³", "Neighbours: Nd has 12 Ir at 3.19 Å and 4 Nd at 3.33 Å. Ir has 6 Ir at 2.72 Å and 6 Nd at 3.19 Å [icosahedron].", "Formation energy: −0.771 eV per atom, from double hcp Nd (space group P6_3/mmc) and fcc Ir (space group Fm-3m).", "Magnetism: no moments. No lower state came from starting with parallel spins. Nd's 4f moment is left out, since its 4f electrons are held in the core.", "Band gap (optB88-vdW): none, so it is a metal. The density of states at the Fermi level, averaged over about 0.1 eV, is 0.41 per eV per atom."]}, "run_times": {"this_calculation": ["VASP, optB88-vdW single point, 4 runs (6 atoms): from 23 s (6×6×6 k-mesh, light settings) to 49 s (6×6×6 k-mesh, spin-polarised, light settings) on 16 vCPUs (AMD EPYC), summing to 2.3 min.", "The learned potential PET-OMat, finite-difference Hessian to precondition DFT's relaxation (6 atoms): 11 s on 4 vCPUs (AMD EPYC).", "VASP, optB88-vdW relaxation (6 atoms, 6×6×6 k-mesh, 3 steps): 85 s on 16 vCPUs (AMD EPYC).", "VASP, optB88-vdW single point with band energies (6 atoms, 7×7×7 k-mesh, bands at 45 k-points): 59 s on 16 vCPUs (AMD EPYC).", "Together these used 75 vCPU-minutes."]}}